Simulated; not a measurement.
{"formula": "Fe2Co4Ga2C", "space_group": "I4/mmm", "property": "altermagnetism and spin splitting", "method": {"name": "r²SCAN", "program": "dft", "known_error": "Its classing of a given order agreed with a second analysis for all 137 antiferromagnets in our tests, so it is as sure as the calculated order and structure."}, "notes": ["In the calculated order, spins are parallel out to 2.69 Å, and opposed in all of the Co–Fe pairs at 2.71 Å and in none of the Co–Co pairs at 2.76 Å. The real crystal's pattern can be another.", "The remaining notes are on the crystal's structure and ground state.", "r²SCAN puts the magnetic metals Cr, Fe and Co too low in energy beside many of their compounds, so one that has been made can seem unstable, most of all where that element is among its competing phases.", "r²SCAN can give a metal moments that are too large, or that the real one lacks, and can choose the wrong order."], "structure": {"cell": {"a": 5.444, "c": 6.679}, "sites": [["Fe", "4e", 0, 0, 0.2898], ["Co", "8h", 0.2467, 0.2467, 0], ["Ga", "4d", 0, 0.5, 0.25], ["C", "2a", 0, 0, 0]], "relaxed_in": "r²SCAN", "starting_structure": "a calculated one from the Alexandria database"}, "values": {"is_altermagnet": false, "largest_spin_moment_within_a_sphere_μB": 2.6}, "ground_state": {"method": "r²SCAN", "program": "dft", "energy_above_hull_meV_per_atom": 141, "magnetic_order": "antiferromagnetic"}, "notes_on_the_results": {"notes": ["It isn't an altermagnet, since a translation takes one spin's atoms to the other's, which makes the two spins' bands the same at every k-point. None of the orders that were searched is one."]}}